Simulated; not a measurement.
{"formula": "CuScF5", "space_group": "C2/c", "property": "relaxed structure and formation energy", "method": {"name": "r²SCAN+U (U = 3 eV on Cu)", "program": "dft", "known_error": "On oxides, oxysalts and halides of mono- and divalent Cu in our tests, each left out of the fit of its elements' energies, it missed measured formation enthalpies by 0.02 eV per atom on average. Its competing phases and elements may have used any of our builds. Put on one zero, their energies agreed within 0.13 meV per atom in nine of ten, but about one magnetic run in fifty ended in another state."}, "notes": ["A learned potential took the relaxation's first steps, and DFT finished it. No distortion of lower symmetry was looked for, except any that an order of spins or orbitals brings, so the crystal may be unstable against one.", "The hull is built from a list of measured and predicted phases of these elements, in the same method. Most of those were relaxed by a learned potential and then loosely by DFT, which in a few left the potential's cell as it was.", "The energies of the metals with a U, and of O₂, F₂ and Cl₂, each have a shift that is fitted to measured formation enthalpies.", "A label such as F1 counts that element's sites, in the structure's order.", "The formation energy is relative to Cu's fitted energy, hcp Sc (ferromagnetic in r²SCAN, unlike the real metal; the moments lower that metal by about 40 meV per Sc atom) and F₂'s fitted energy.", "Our list of phases has no other structure of this formula, so none was compared.", "In our tests on five chlorides and bromides, the gap in r²SCAN with a U was up to 1.5 eV too narrow. We have tested no fluoride, whose gap may be several eV too narrow.", "r²SCAN+U can choose the wrong magnetic order, or give one to a crystal that really has none."], "caution": "Some of these results are doubtful; see the notes after them.", "structure": {"cell": {"a": 8.271, "b": 6.876, "c": 6.804, "beta": 111.9}, "sites": [["Cu", "4a", 0, 0, 0], ["Sc", "4e", 0, 0.4458, 0.25], ["F", "4e", 0, 0.1321, 0.25], ["F", "8f", 0.0148, 0.3317, 0.9582], ["F", "8f", 0.2405, 0.0474, 0.6347]], "relaxed_in": "r²SCAN+U (U = 3 eV on Cu)", "before_relaxation": {"source": "a calculated one from the Alexandria database", "space_group": "C2/c", "cell": {"a": 8.309, "b": 7.114, "c": 6.802, "beta": 111.43}, "sites": [["Cu", "4a", 0, 0, 0], ["Sc", "4e", 0, 0.4463, 0.25], ["F", "4e", 0, 0.1329, 0.25], ["F", "8f", 0.0143, 0.3359, 0.9584], ["F", "8f", 0.2399, 0.0495, 0.6361]]}}, "values": {"formation_energy_eV_per_atom": -3.215, "energy_above_hull_meV_per_atom": 31, "band_gap_eV": 3.32, "gap_is_direct": true, "least_direct_gap_eV": 3.32, "density_g_per_cm3": 3.76, "volume_Å3_per_atom": 12.82, "magnetic_order": "antiferromagnetic", "kind_of_order_is_decided_in_this_method": true, "net_moment_μB_per_formula_unit": 0.0, "dimensions_of_bonding": 3, "is_polar": false, "nearest_neighbours_Å": {"Cu–F": 1.88, "Sc–F": 1.99}, "neighbours": {"Cu": "6 F (2 at 1.88, 2 at 1.93 and 2 at 2.31 Å)", "Sc": "7 F at 1.99 to 2.18 Å [ScF₇ pentagonal bipyramid]", "F1": "2 Cu at 1.93 Å (124° apart) and 1 Sc at 2.16 Å", "F2": "2 Sc at 2.06 and 2.18 Å and 1 Cu at 2.31 Å", "F3": "1 Cu at 1.88 Å and 1 Sc at 1.99 Å (Cu–F–Sc 170°)"}, "shortest_distances_of_other_pairs_Å": {"Cu–Cu": 3.4, "Sc–Sc": 3.48, "Cu–Sc": 3.51}, "lowest_mixture_of_other_formulas": [{"formula": "ScF3", "space_group": "Pm-3m", "share_of_atoms": 0.571, "formation_energy_eV_per_atom": -4.272, "structure_is_from": "the Materials Project"}, {"formula": "CuF2", "space_group": "P2_1/c", "share_of_atoms": 0.429, "formation_energy_eV_per_atom": -1.878, "structure_is_from": "the Materials Project"}], "energy_above_that_mixture_meV_per_atom": 31}, "notes_on_the_results": {"notes": ["Through its 6 F, Cu shares edges with 2 Sc, and corners with 2 Cu (Cu–F–Cu 124°) and 4 Sc. Through its 7 F, Sc shares edges with 2 Cu and 2 Sc, and corners with 4 Cu.", "Occupations of the d shells' natural orbitals, out of 1 for each spin, with U = 3 eV on Cu: Cu, majority 1.00, 0.99 × 4 and minority 1.00 × 2, 0.99 × 2, 0.20.", "The electrons with a U may settle in several states, and this is the lowest that a search found in this cell.", "The band gap is direct, at the zone-boundary point k = (0.5, 0.5, 0). The conduction bands are as low at a point near k = (0.52, 0.08, −0.09), to within 0.01 eV. Here k is in the reciprocal axes of the conventional cell."]}, "run_times": {"relaxation_and_ground_state": ["The learned potential PET-MAD, first guess at the structure, which DFT may not use (14 atoms): 15 s on 4 vCPUs (AMD EPYC).", "r²SCAN+U single point (14 atoms, 60 k-points, spin-polarised): 21 s on 4 vCPUs (AMD EPYC).", "r²SCAN+U search for the lowest filling of the orbitals, 2 runs (14 atoms, 18 k-points, spin-polarised, light settings): 13 to 48 s each on 4 vCPUs (AMD EPYC).", "r²SCAN+U single point, 9 runs (14 atoms): from 9 s (60 k-points, light settings) to 22 s (60 k-points, spin-polarised, light settings) on 4 vCPUs, summing to 2.5 min.", "r²SCAN+U single point, 7 runs (spin-polarised): from 9 s (28 atoms, 30 k-points, light settings) to 27 s (14 atoms, 243 k-points) on 16 vCPUs (AMD EPYC), summing to 1.8 min.", "r²SCAN+U relaxation (14 atoms, 60 k-points, spin-polarised, 6 steps): 13 s on 16 vCPUs (AMD EPYC).", "r²SCAN+U single point with band energies, 2 runs (14 atoms, 243 k-points, spin-polarised): 30 s (bands at 209 k-points) and 32 s (bands at 103 k-points) on 16 vCPUs (AMD EPYC).", "Together these used 65 vCPU-minutes."]}}